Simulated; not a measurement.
{"formula": "Sr3Rh4As4", "space_group": "I-43m", "property": "plasma frequency and Fermi velocity", "method": {"name": "r²SCAN", "program": "The DFT code and BoltzTraP2 26.3.1", "known_error": "In our tests on 28 metals, its plasma frequencies missed the measured ones by 13% in the median and were mostly too high, most of all in the magnets Fe and FeSn, at 1.7 and 2.6 times the measured."}, "notes": ["BoltzTraP2 interpolated the bands from 47 irreducible k-points. The sums over the Fermi surface are at 300 K, without spin–orbit coupling. The plasma frequency is Drude's, unscreened. All electrons are taken to have one mean free path λ, which isn't calculated. Correlations that make electrons heavier are left out."], "values": {"plasma_frequency_eV": 2.44, "rms_fermi_velocity_1e5_m_per_s": 2.23, "resistivity_times_mean_free_path_1e-16_ohm_m2": 21.7}, "structure": {"cell": {"a": 7.72}, "sites": [["Sr", "6b", 0, 0.5, 0.5], ["Rh", "8c", 0.142, 0.142, 0.142], ["As", "8c", 0.3193, 0.3193, 0.3193]], "relaxed_in": "r²SCAN", "starting_structure": "a calculated one from the Alexandria database"}, "ground_state": {"method": "r²SCAN", "program": "dft", "energy_above_hull_meV_per_atom": 80, "magnetic_order": "none"}, "notes_on_the_results": {"notes": ["On their own k-mesh, these sums have 0.96 states per eV and atom at the Fermi level."]}, "run_times": {"this_property": ["r²SCAN single point with band energies, 2 runs (11 atoms, 6×6×6 k-mesh): 23 s (bands at 20 k-points) and 32 s (bands at 47 k-points) on 4 vCPUs (Intel Xeon).", "r²SCAN single point with band energies (11 atoms, 6×6×6 k-mesh, bands at 320 k-points): 50 s on 16 vCPUs (Intel Xeon).", "BoltzTraP2, band interpolation and Boltzmann transport, 2 runs (11 atoms): 4 s (4 bands, 20 irreducible k-points) and 4 s (5 bands, 47 irreducible k-points) on 4 vCPUs (AMD EPYC).", "Together these used 18 vCPU-minutes."]}}